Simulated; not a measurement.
{"defect": "a vacancy of Si", "passivant": "2 H", "place": "3.5 Å into the Si from interface 1, Si(001) under Si₂N₂O", "stack": "Si₂N₂O on Si(001)", "series": ["H at one Si vacancy (at Si97, a vacancy of Si) in a stack of Si₂N₂O on Si(001), by the number of passivating atoms"], "model": "The clean cell has 244 atoms and is 11.5 × 11.5 Å in the plane. It repeats 18 Å of Si and 10 Å of amorphous Si₂N₂O, with no vacuum. In the plane the Si has r²SCAN's lattice constant (a = 5.444 Å). The film is one small, fully bonded network of about 2.9 g/cm³, which stands in for the glass. The channel's atoms with one, two and three bonds to O or N number 2, 6 and 1 at interface 1, and 2, 6 and 1 at interface 2. The cell is one of 48 networks that were annealed by switching bonds under a model of springs, with eight H atoms on chosen sorts of site. The learned potential PET-MAD relaxed the lowest, and r²SCAN chose among eight for a low energy, a clean gap, a small field in the channel and a usual density. The first choice broke bonds as it aged, and this is a later one. The cell was aged until 47 anneals and pushes with PET-MAD proposed nothing that r²SCAN put 0.01 eV lower. r²SCAN then relaxed its atoms and its period. A real interface has many local structures, and this is only one.", "method": "Plane-wave PAW DFT in our DFT code, with waves that fade out about a cutoff of 510 eV and end at 561, the one k-point (¼, ¼, ¼) and 0.01 eV of Gaussian smearing. The meta-GGA r²SCAN and the screened hybrid HSE06 each relaxed all the atoms, at a fixed lattice. The learned potential PET-MAD, which knows no charge, relaxed 66 starts of the bare defect and 54 with the passivant, and proposed their forms. Rough neutral single points, and then the relaxed states' orbitals, suggested which charges could be stable with the Fermi level between about -0.2 and 1.4 eV on HSE06's scale below. No charge past ±4 was tried, nor past ±2 in a cell that differs from the clean one only by an O atom or an added H. r²SCAN relaxed the likeliest forms, and any that were built by rule, with the charge +3, +2, +1, 0, −1, −2, −3 or −4 when bare and +4, +3, +2, +1, 0, −1 or −2 with the passivant. In each charge that the bare defect or the passivated one held, it also relaxed any new form among the lowest two that another learned potential found from those forms and 32 or more distortions. For the bare and the passivated defect that search had two rounds, whose starts and forms are counted together, repeats included. The second had more and other distortions, and handed up to twice as many forms to r²SCAN. In the end, in the model of the images, one Gaussian and its dipole were replaced, unless that gave a lower energy, by three Gaussian charges of either sign, at the defect's centre and 4 Å above and below it, which add up to its own and are fitted to the far atoms' potential. The forms were then ranked again. HSE06 relaxed the lowest of them, and further starts. Each charge's lowest state was then solved again with a free spin and a search for lower electronic states. A charge counts only if it stays at the defect, and its periodic images are removed by this study's own solution of Komsa and Pasquarello's model for layered dielectrics. The single points are only of the charges that HSE06 holds. So small a cell can't show a shallow level. A layer's band edges are calculated apart, in the same functional on a k-mesh, and lined up by the potential at its inner atoms. They are the bulk material's, and lack a thin layer's confinement, though a monolayer's are those of the lone sheet. A crystal's have r²SCAN's shift from spin–orbit coupling, which nothing else has, and a glass's lie in the tails of its bands. No energy has vibrations or temperature.", "known_errors": "Against 10 measured activation energies of H₂'s reaction with dangling bonds and of the H's loss, with zero-point terms, HSE06 was 0.35 eV off on average (16% of their size). That missed our marks, but beat predicting no change between like cases. The others' mean misses were: HISS 0.36 eV (17%), r²SCAN 0.39 eV (18%). At the Si and Ge of a channel, its barriers counted from H₂ in the gas were on average 0.33 eV too low (21%), and its energies to free an H atom 0.48 eV too high (18%). Some of the measured barriers count from H₂ dissolved in the oxide, which could move that first error by 0.1 eV (6%) either way. Those are all in Si, SiGe, SiC or SiO₂, and no other material's, passivant's or step's energy was checked. r²SCAN's anharmonic X–H stretches were on average 2.6% from 12 measured ones, some of them on free surfaces. That failed our check, as it did no better between like cases than predicting no change. Against 10 measured levels of dangling bonds at Si and SiC under SiO₂, HSE06 was 0.58 eV off on average (28% of the gap). That failed our check, as it did no better between like cases than predicting no change. On Si its +1/0 levels were on average 0.31 eV too low (28%), and its 0/−1 levels 0.13 eV too high (12%). On SiC those of a C adatom over a second-layer C, which may not be the measured centre, were 2.01 eV too high (62%). Against 46 measured levels of main-group defects in bulk crystals, placed in the middle of such stacks' channels, HSE06 gave a value for 43, and was 0.13 eV off on average (7% of the gap). That missed our marks, but beat predicting no change between like cases. Against 24 measured levels of transition metals placed likewise, HSE06 was 0.18 eV off on average (13% of the gap). That passed our check. Against 9 measured levels in insulators, which are less surely assigned, HSE06 gave a value for 7, and was 0.54 eV off on average (8% of the insulator's calculated gap), mostly too low. That missed our marks, but beat predicting no change between like cases. Against 36 measured valence offsets at insulators, HSE06 was 0.73 eV off on average (36% of their size), mostly too low. That missed our marks, but beat predicting no change between like cases. HSE06's isotropic hyperfine couplings were a median of 22% from 9 measured ones. That missed our marks, but beat predicting no change between like cases. A 4×4 k-mesh moved r²SCAN's formation energies of seven defects by up to 0.03 eV (about 1%) in a stack on Si that is 12 Å wide, and a Si vacancy's by 0.18 eV (about 5%) in one of 11 Å. The search for forms had one round unless the method says two, and it can miss a lower one, above all in a glass. After one round, a harder search put some charge over 0.1 eV lower in r²SCAN in 18 of 70 random defects, by 0.55 eV on average (19% of those formation energies) and up to 1.3. After two, a third round did so in 8 of 50 others, by 0.47 eV on average (23% of those formation energies) and up to 1.0. A state with fewer than two unpaired electrons had our DFT code's light search for lower electronic states, and its standard one lowered none of 180 such states. In 139 defects, VASP's r²SCAN levels on the same structures differed by 0.02 eV on average (0.8% of the first layer's HSE06 gap). In 73 cases drawn at random, a wider search from another seed found a passivated form over 0.1 eV lower in r²SCAN for 21, by up to 3.44 eV (74% of its binding energy). In 69 cases, VASP's r²SCAN binding energy on the same structures differed by 0.03 eV on average (0.5%).", "notes": ["The lone interstitial: In HSE06's charge +1 it brings the new bonds Si55–H245 and Si67–H245. In HSE06's charge −1 it brings the new bond Si58–H245.", "At a level outside the gap of Si, one of the two charges would in time give its carrier to those bands. It stays at the defect here, since this thin cell's gap is wider or its own atoms hold it.", "Bare: In r²SCAN charge +2 lies 1.04 eV lower, by its relaxation alone, once the defect has moved to a site nearby, which isn't counted here.", "Bare: In r²SCAN charge −1 lies 0.36 eV lower, by its relaxation alone, once the defect has moved to a site nearby, which isn't counted here.", "Bare: HSE06's charge +2 has opposed spins, and is a broken-symmetry state.", "Bare: HSE06's charge +1 has opposed spins, and is a broken-symmetry state.", "Bare: HSE06's charge 0 has opposed spins, and is a broken-symmetry state.", "Bare: HSE06's charge −1 has opposed spins, and is a broken-symmetry state.", "With the passivant: HSE06's charge +1 has opposed spins, and is a broken-symmetry state.", "With the passivant: HSE06's charge 0 has opposed spins, and is a broken-symmetry state."], "conventions": "Edges, levels and orbitals count from each functional's own valence edge of Si, where that layer comes nearest to the bare defect, though a lone interstitial inside that layer counts from the edge at its own place. A built-in field makes that edge vary with depth, which moves any energy that changes the charge. A binding energy is what it takes to remove the passivant, and a reaction energy is negative where passivation gives energy off. An energy at an edge or at mid-gap has the Fermi level there in Si, and each defect in its lowest held charge. Atoms keep their numbers in the clean stack, added ones follow those, and z runs across the layers. Each near atom is at its periodic image nearest the defect, so a bond may cross the cell's edge. An IAO charge is an atom's charge in our DFT code's intrinsic atomic orbitals.", "band_edges_eV": {"HSE06": {"Si": {"valence": 0.0, "conduction": 1.13}, "amorphous Si₂N₂O": {"valence": -1.49, "conduction": 3.52}}, "HISS": {"Si": {"valence": 0.0, "conduction": 1.41}, "amorphous Si₂N₂O": {"valence": -1.78, "conduction": 4.1}}, "TASK": {"Si": {"valence": 0.0, "conduction": 1.0}, "amorphous Si₂N₂O": {"valence": -1.38, "conduction": 3.91}}, "r²SCAN": {"Si": {"valence": 0.0, "conduction": 0.76}, "amorphous Si₂N₂O": {"valence": -1.13, "conduction": 2.94}}, "G₀W₀ from HSE06, in the bulk crystal, on HSE06's scale, with no like correction to the defect's levels": {"known_error": "G₀W₀'s edges aren't shown to be better than the hybrids'. It has no vertex terms or vibrations, its gap of Si is 1.41 eV, or 26% over the 1.12 measured at room temperature, and a start from r²SCAN made seven crystals' gaps 6 to 15% narrower.", "Si": {"conduction": 0.86}}}, "binding_energy_eV": {"against 2 free H atoms": {"with both in charge +2": {"HSE06": 7.76, "HISS": 7.99, "r²SCAN": 7.65}, "with both in charge +1": {"HSE06": 7.59, "HISS": 8.06, "r²SCAN": 7.52}, "with both in charge 0": {"HSE06": 6.95, "HISS": 7.14, "r²SCAN": 6.92}, "with both in charge −1": {"HSE06": 6.55, "HISS": 6.71, "r²SCAN": 6.55}, "with both in charge −2": {"HSE06": 6.28, "HISS": 6.48, "r²SCAN": 6.29}, "at the valence edge": {"HSE06": 7.59, "HISS": 8.06, "r²SCAN": 7.38}, "at mid-gap": {"HSE06": 7.09, "HISS": 7.5, "r²SCAN": 7.0}, "at the conduction edge": {"HSE06": 6.58, "HISS": 6.8, "r²SCAN": 6.7}}, "against 2 separate atoms of interstitial H, as found at one place 8.4 Å into the Si": {"at the valence edge, where HSE06 gives that the charge +1": {"HSE06": 4.67, "r²SCAN": 4.75}, "at mid-gap, where HSE06 gives that the charge +1": {"HSE06": 5.3, "r²SCAN": 5.13}, "at the conduction edge, where HSE06 gives that the charge −1": {"HSE06": 4.76, "r²SCAN": 4.94}}}, "effect on the gap of Si": {"bare, it has a deep level in the gap; with the passivant, it has a deep level in the gap": ["HSE06", "HISS", "TASK", "r²SCAN"]}, "lowest_held_charges_as_the_Fermi_level_rises_through_that_gap": {"bare": {"HSE06": ["+1", "0", "−1", "−2"], "HISS": ["+1", "0", "−1"], "TASK": ["0", "−1", "−2"], "r²SCAN": ["0", "−1"]}, "passivated": {"HSE06": ["+1", "0"], "HISS": ["+1", "0"], "TASK": ["+1", "0", "−1"]}}, "charge_transition_levels_eV": {"bare": {"+2/+1": {"HSE06": -0.3, "HISS": -0.19, "TASK": -0.68, "r²SCAN": -0.5}, "+1/0": {"HSE06": 0.06, "HISS": 0.14, "TASK": -0.22, "r²SCAN": -0.14}, "0/−1": {"HSE06": 0.76, "HISS": 1.07, "TASK": 0.5}, "−1/−2": {"HSE06": 1.11, "HISS": 1.47, "r²SCAN": 0.89}, "−2/−3": {"HSE06": 1.55, "HISS": 1.99, "TASK": 1.42, "r²SCAN": 1.37}}, "passivated": {"+2/+1": {"HSE06": -0.12, "HISS": -0.26, "TASK": -0.34, "r²SCAN": -0.37}, "+1/0": {"HSE06": 0.7, "HISS": 1.06, "TASK": 0.52, "r²SCAN": 0.46}, "−1/−2": {"HSE06": 1.38, "HISS": 1.71, "TASK": 1.32}}}, "agreement_of_the_functionals": {"spread_of_the_binding_energy_at_mid-gap": "0.50 eV, or 7% of HSE06's binding energy", "all_give_the_reaction_with_the_elements_one_sign": true}, "bare_at_mid-gap_in_HSE06": [{"charge": "0", "net_spin_moment_mu_B": 0, "atoms": [{"atom": "Si85", "bonds_angstrom": {"Si73": 2.355, "Si76": 2.37, "Si93": 2.412}, "bond_angles_degrees": [105.4, 111.4, 114.5], "iao_charge": -0.03, "iao_charge_in_the_clean_stack": 0.01}, {"atom": "Si104", "bonds_angstrom": {"Si94": 2.319, "Si113": 2.362, "Si112": 2.412}, "bond_angles_degrees": [95.6, 107.0, 118.2], "iao_charge": -0.11, "iao_charge_in_the_clean_stack": -0.08}, {"atom": "Si87", "bonds_angstrom": {"Si77": 2.353, "Si78": 2.355, "Si99": 2.392}, "bond_angles_degrees": [107.1, 109.8, 111.0], "iao_charge": -0.04, "iao_charge_in_the_clean_stack": 0.01}, {"atom": "Si105", "bonds_angstrom": {"Si95": 2.355, "Si109": 2.376, "Si114": 2.405}, "bond_angles_degrees": [103.0, 116.1, 124.2], "iao_charge": -0.15, "iao_charge_in_the_clean_stack": -0.13}], "distances_across_the_defect_angstrom": {"Si85–Si87": 3.86, "Si104–Si87": 4.05, "Si85–Si104": 4.08, "Si85–Si105": 4.15, "Si87–Si105": 4.25, "Si104–Si105": 4.38}, "largest_move_of_a_host_atom_angstrom": {"within 5 Å": 0.2, "beyond": 0.07}, "hirshfeld_spins": {"Si105": 0.51, "Si104": -0.47, "Si85": -0.37, "Si87": 0.35}, "localised_orbitals": [{"eV": -0.19, "spin": "up", "filling": 1.0, "share_on_the_near_atoms": 0.47, "largest_shares": {"Si87": 0.16, "Si105": 0.12, "Si77": 0.03, "Si72": 0.03}}, {"eV": -0.06, "spin": "down", "filling": 1.0, "share_on_the_near_atoms": 0.6, "largest_shares": {"Si85": 0.19, "Si104": 0.18, "Si113": 0.03, "Si73": 0.03}}, {"eV": 1.05, "spin": "down", "filling": 0.0, "share_on_the_near_atoms": 0.68, "largest_shares": {"Si87": 0.34, "Si85": 0.09, "Si99": 0.05}}, {"eV": 1.08, "spin": "up", "filling": 0.0, "share_on_the_near_atoms": 0.68, "largest_shares": {"Si85": 0.29, "Si87": 0.09, "Si104": 0.06, "Si93": 0.05}}, {"eV": 1.22, "spin": "down", "filling": 0.0, "share_on_the_near_atoms": 0.76, "largest_shares": {"Si105": 0.44}}], "included_correction_for_periodic_images_eV": 0.0}], "passivated_in_HSE06": [{"charge": "+2", "net_spin_moment_mu_B": 0, "atoms": [{"atom": "H245", "bonds_angstrom": {"Si87": 1.492}, "iao_charge": -0.09}, {"atom": "H246", "bonds_angstrom": {"Si105": 1.493}, "iao_charge": -0.07}, {"atom": "Si85", "bonds_angstrom": {"Si76": 2.392, "Si93": 2.398, "Si73": 2.528}, "bond_angles_degrees": [95.3, 103.0, 112.7], "iao_charge": 0.02, "iao_charge_in_the_clean_stack": 0.01}, {"atom": "Si104", "bonds_angstrom": {"Si94": 2.324, "Si112": 2.419, "Si113": 2.509}, "bond_angles_degrees": [87.5, 106.3, 109.7], "iao_charge": -0.06, "iao_charge_in_the_clean_stack": -0.08}, {"atom": "Si87", "bonds_angstrom": {"H245": 1.492, "Si78": 2.336, "Si99": 2.362, "Si77": 2.372}, "bond_angles_degrees": [105.7, 107.0, 108.4, 109.9, 112.2, 113.5], "iao_charge": 0.1, "iao_charge_in_the_clean_stack": 0.01}, {"atom": "Si105", "bonds_angstrom": {"H246": 1.493, "Si95": 2.35, "Si109": 2.364, "Si114": 2.364}, "bond_angles_degrees": [97.7, 103.8, 107.9, 112.5, 115.8, 117.3], "iao_charge": -0.02, "iao_charge_in_the_clean_stack": -0.13}, {"atom": "Si100", "bonds_angstrom": {"Si92": 2.305, "Si93": 2.392}, "bond_angles_degrees": [111.3, 121.8, 122.4], "iao_charge": 0.22, "iao_charge_in_the_clean_stack": -0.09}, {"atom": "Si109", "bonds_angstrom": {"O237": 1.684, "N157": 1.76, "N166": 1.772, "Si105": 2.364}, "bond_angles_degrees": [96.1, 101.7, 109.6, 116.4, 116.6, 117.0], "iao_charge": 1.25, "iao_charge_in_the_clean_stack": 0.96}], "distances_across_the_defect_angstrom": {"Si85–Si104": 3.04, "Si85–Si87": 3.93, "Si104–Si87": 4.02, "Si85–Si105": 4.24, "Si104–Si105": 4.37, "Si87–Si105": 4.5}, "new_bonds_angstrom": {"Si87–H245": 1.49, "Si105–H246": 1.49, "Si109–N166": 1.77, "N152–Si209": 2.04, "N167–Si185": 1.84}, "broken_bonds_angstrom": {"Si100–Si109": 4.2, "N166–Si185": 3.45}, "largest_move_of_a_host_atom_angstrom": {"within 5 Å": 1.43, "beyond": 1.6}, "localised_orbitals": [{"eV": 0.14, "spin": "both", "filling": 0.0, "share_on_the_near_atoms": 0.58, "largest_shares": {"Si100": 0.39}}, {"eV": 0.52, "spin": "both", "filling": 0.0, "share_on_the_near_atoms": 0.63, "largest_shares": {"Si85": 0.19, "Si104": 0.17, "Si73": 0.06, "Si113": 0.05}}], "included_correction_for_periodic_images_eV": 0.43}, {"charge": "+1", "net_spin_moment_mu_B": 1, "atoms": [{"atom": "H245", "bonds_angstrom": {"Si87": 1.496}, "iao_charge": -0.08}, {"atom": "H246", "bonds_angstrom": {"Si105": 1.491}, "iao_charge": -0.06}, {"atom": "Si85", "bonds_angstrom": {"Si76": 2.354, "Si73": 2.376, "Si93": 2.38}, "bond_angles_degrees": [104.9, 112.1, 116.6], "iao_charge": -0.03, "iao_charge_in_the_clean_stack": 0.01}, {"atom": "Si104", "bonds_angstrom": {"Si94": 2.316, "Si113": 2.373, "Si112": 2.386}, "bond_angles_degrees": [94.5, 109.9, 117.5], "iao_charge": -0.09, "iao_charge_in_the_clean_stack": -0.08}, {"atom": "Si87", "bonds_angstrom": {"H245": 1.496, "Si78": 2.348, "Si77": 2.37, "Si99": 2.372}, "bond_angles_degrees": [107.7, 107.8, 108.0, 108.7, 111.5, 113.0], "iao_charge": 0.1, "iao_charge_in_the_clean_stack": 0.01}, {"atom": "Si105", "bonds_angstrom": {"H246": 1.491, "Si109": 2.363, "Si95": 2.365, "Si114": 2.374}, "bond_angles_degrees": [97.9, 105.0, 107.2, 113.0, 114.9, 117.1], "iao_charge": -0.01, "iao_charge_in_the_clean_stack": -0.13}, {"atom": "Si100", "bonds_angstrom": {"Si92": 2.321, "Si115": 2.34, "Si93": 2.387}, "bond_angles_degrees": [107.1, 115.4, 116.7], "iao_charge": -0.04, "iao_charge_in_the_clean_stack": -0.09}, {"atom": "Si109", "bonds_angstrom": {"O237": 1.683, "N157": 1.761, "N166": 1.784, "Si105": 2.363}, "bond_angles_degrees": [96.9, 100.8, 107.7, 116.9, 117.3, 117.8], "iao_charge": 1.24, "iao_charge_in_the_clean_stack": 0.96}], "distances_across_the_defect_angstrom": {"Si85–Si104": 3.95, "Si85–Si87": 4.07, "Si104–Si87": 4.12, "Si85–Si105": 4.38, "Si87–Si105": 4.43, "Si104–Si105": 4.47}, "new_bonds_angstrom": {"Si105–H246": 1.49, "Si109–N166": 1.78, "N152–Si209": 2.05, "N167–Si185": 1.84}, "broken_bonds_angstrom": {"Si100–Si109": 3.87, "N166–Si185": 3.44}, "largest_move_of_a_host_atom_angstrom": {"within 5 Å": 1.42, "beyond": 1.6}, "hirshfeld_spins": {"Si100": 0.52, "Si104": 0.52, "Si85": -0.47}, "hyperfine_couplings_MHz": [{"atom": "Si104", "isotope": "Si-29", "isotropic": -303.5, "principal_values": [-433.3, -240.1, -237.2]}, {"atom": "Si100", "isotope": "Si-29", "isotropic": -250.6, "principal_values": [-383.7, -184.6, -183.6]}, {"atom": "Si85", "isotope": "Si-29", "isotropic": 257.6, "principal_values": [195.4, 196.8, 380.6]}, {"atom": "Si112", "isotope": "Si-29", "isotropic": -45.9, "principal_values": [-54.4, -42.5, -40.6]}], "localised_orbitals": [{"eV": -0.34, "spin": "down", "filling": 1.0, "share_on_the_near_atoms": 0.47, "largest_shares": {"Si85": 0.24, "Si93": 0.04, "Si67": 0.04, "H245": 0.04}}, {"eV": 1.02, "spin": "down", "filling": 0.0, "share_on_the_near_atoms": 0.68, "largest_shares": {"Si104": 0.39}}, {"eV": 1.03, "spin": "up", "filling": 0.0, "share_on_the_near_atoms": 0.56, "largest_shares": {"Si85": 0.32}}], "included_correction_for_periodic_images_eV": 0.09, "near_atoms_angstrom": {"H245": [0.82, -0.35, -0.88], "H246": [-0.77, 0.68, 1.06], "Si105": [-0.05, 1.93, 1.41], "Si85": [-2.03, -0.44, -1.69], "Si87": [2.03, -0.36, -1.76], "Si104": [-0.08, -2.52, 1.03], "Si114": [2.04, 1.3, 2.35], "Si95": [-0.01, 3.5, -0.36], "Si93": [-3.89, -0.39, -0.2], "Si73": [-1.93, -3.06], "Si78": [1.94, 1.54, -3.13], "Si99": [3.95, -0.41, -0.37], "N123": [2.08, -0.14, 3.46], "Si112": [-2.0, -2.75, 2.43], "Si113": [2.01, -3.15, 1.94], "Si94": [-0.09, -4.18, -0.58], "Si77": [1.92, -2.27, -3.17], "Si76": [-1.94, -2.24, -3.2], "Si100": [-3.91, 1.71, 0.94], "O237": [-1.76, 1.23, 3.85], "Si109": [-1.08, 2.7, 3.39], "N128": [-1.79, -1.63, 3.78], "Si189": [-1.93, -0.13, 4.72], "Si92": [-3.87, 3.59, -0.42], "N157": [-2.17, 4.08, 3.27], "N166": [-0.01, 3.24, 4.71], "Si115": [-5.63, 2.03, 2.5]}}, {"charge": "0", "net_spin_moment_mu_B": 0, "atoms": [{"atom": "H245", "bonds_angstrom": {"Si87": 1.491}, "iao_charge": -0.07}, {"atom": "H246", "bonds_angstrom": {"Si105": 1.489}, "iao_charge": -0.05}, {"atom": "Si85", "bonds_angstrom": {"Si76": 2.368, "Si93": 2.389, "Si73": 2.409}, "bond_angles_degrees": [100.6, 107.7, 112.6], "iao_charge": -0.07, "iao_charge_in_the_clean_stack": 0.01}, {"atom": "Si104", "bonds_angstrom": {"Si94": 2.34, "Si112": 2.383, "Si113": 2.423}, "bond_angles_degrees": [86.7, 102.8, 107.8], "iao_charge": -0.28, "iao_charge_in_the_clean_stack": -0.08}, {"atom": "Si87", "bonds_angstrom": {"H245": 1.491, "Si78": 2.342, "Si99": 2.368, "Si77": 2.373}, "bond_angles_degrees": [106.7, 108.1, 108.1, 108.8, 111.2, 113.8], "iao_charge": 0.1, "iao_charge_in_the_clean_stack": 0.01}, {"atom": "Si105", "bonds_angstrom": {"H246": 1.489, "Si95": 2.359, "Si109": 2.359, "Si114": 2.37}, "bond_angles_degrees": [97.9, 104.7, 107.0, 113.6, 114.8, 117.2], "iao_charge": -0.01, "iao_charge_in_the_clean_stack": -0.13}, {"atom": "Si100", "bonds_angstrom": {"Si92": 2.323, "Si115": 2.34, "Si93": 2.392}, "bond_angles_degrees": [106.5, 115.8, 117.6], "iao_charge": -0.04, "iao_charge_in_the_clean_stack": -0.09}, {"atom": "Si109", "bonds_angstrom": {"O237": 1.686, "N157": 1.76, "N166": 1.789, "Si105": 2.359}, "bond_angles_degrees": [97.4, 100.6, 107.2, 117.0, 117.2, 117.9], "iao_charge": 1.23, "iao_charge_in_the_clean_stack": 0.96}], "distances_across_the_defect_angstrom": {"Si85–Si104": 3.48, "Si85–Si87": 3.94, "Si104–Si87": 3.95, "Si104–Si105": 4.22, "Si85–Si105": 4.24, "Si87–Si105": 4.43}, "new_bonds_angstrom": {"Si87–H245": 1.49, "Si105–H246": 1.49, "Si109–N166": 1.79, "N152–Si209": 2.06, "N167–Si185": 1.85}, "broken_bonds_angstrom": {"Si100–Si109": 3.88, "N166–Si185": 3.44}, "largest_move_of_a_host_atom_angstrom": {"within 5 Å": 1.41, "beyond": 1.62}, "hirshfeld_spins": {"Si100": -0.53, "Si85": 0.37, "Si104": 0.14}, "localised_orbitals": [{"eV": 0.06, "spin": "up", "filling": 1.0, "share_on_the_near_atoms": 0.4, "largest_shares": {"Si104": 0.1, "Si85": 0.08, "Si112": 0.04, "H245": 0.03}}, {"eV": 0.42, "spin": "down", "filling": 1.0, "share_on_the_near_atoms": 0.62, "largest_shares": {"Si104": 0.22, "Si100": 0.07, "Si85": 0.06, "Si112": 0.05}}, {"eV": 0.62, "spin": "up", "filling": 1.0, "share_on_the_near_atoms": 0.64, "largest_shares": {"Si104": 0.23, "Si85": 0.19, "Si113": 0.06, "Si73": 0.05}}, {"eV": 1.52, "spin": "down", "filling": 0.0, "share_on_the_near_atoms": 0.43, "largest_shares": {"Si85": 0.18, "Si104": 0.08, "Si73": 0.04, "Si64": 0.03}}], "included_correction_for_periodic_images_eV": -0.03}, {"charge": "−1", "net_spin_moment_mu_B": 1, "atoms": [{"atom": "H245", "bonds_angstrom": {"Si104": 1.482}, "iao_charge": -0.07}, {"atom": "H246", "bonds_angstrom": {"Si105": 1.489}, "iao_charge": -0.07}, {"atom": "Si85", "bonds_angstrom": {"Si73": 2.367, "Si76": 2.37, "Si93": 2.451}, "bond_angles_degrees": [102.3, 105.9, 109.5], "iao_charge": -0.13, "iao_charge_in_the_clean_stack": 0.01}, {"atom": "Si104", "bonds_angstrom": {"H245": 1.482, "Si94": 2.324, "Si113": 2.359, "Si112": 2.382}, "bond_angles_degrees": [96.2, 108.3, 108.9, 109.4, 112.7, 120.9], "iao_charge": 0.02, "iao_charge_in_the_clean_stack": -0.08}, {"atom": "Si87", "bonds_angstrom": {"Si78": 2.356, "Si77": 2.373, "Si99": 2.432}, "bond_angles_degrees": [102.5, 102.7, 105.2], "iao_charge": -0.18, "iao_charge_in_the_clean_stack": 0.01}, {"atom": "Si105", "bonds_angstrom": {"H246": 1.489, "Si109": 2.365, "Si95": 2.37, "Si114": 2.413}, "bond_angles_degrees": [97.8, 103.4, 105.3, 107.2, 115.3, 125.4], "iao_charge": -0.04, "iao_charge_in_the_clean_stack": -0.13}], "distances_across_the_defect_angstrom": {"Si85–Si87": 3.47, "Si104–Si87": 4.0, "Si85–Si104": 4.01, "Si85–Si105": 4.07, "Si87–Si105": 4.1, "Si104–Si105": 4.46}, "new_bonds_angstrom": {"Si104–H245": 1.48, "Si105–H246": 1.49}, "largest_move_of_a_host_atom_angstrom": {"within 5 Å": 0.22, "beyond": 0.05}, "hirshfeld_spins": {"Si85": 0.29, "Si87": 0.22, "Si99": 0.07, "Si93": 0.07}, "hyperfine_couplings_MHz": [{"atom": "Si85", "isotope": "Si-29", "isotropic": -409.9, "principal_values": [-474.9, -377.8, -376.9]}, {"atom": "Si87", "isotope": "Si-29", "isotropic": -363.4, "principal_values": [-406.6, -342.1, -341.6]}, {"atom": "Si99", "isotope": "Si-29", "isotropic": -71.7, "principal_values": [-81.1, -68.4, -65.6]}, {"atom": "Si93", "isotope": "Si-29", "isotropic": -60.1, "principal_values": [-69.9, -56.2, -54.2]}], "localised_orbitals": [{"eV": 0.2, "spin": "down", "filling": 1.0, "share_on_the_near_atoms": 0.46, "largest_shares": {"Si87": 0.17, "Si85": 0.13, "Si78": 0.04, "Si77": 0.03}}, {"eV": 0.68, "spin": "up", "filling": 1.0, "share_on_the_near_atoms": 0.65, "largest_shares": {"Si87": 0.21, "Si85": 0.2, "Si99": 0.07, "Si93": 0.06}}, {"eV": 1.49, "spin": "down", "filling": 0.0, "share_on_the_near_atoms": 0.46, "largest_shares": {"Si85": 0.16, "Si87": 0.12, "Si93": 0.05, "Si99": 0.05}}], "included_correction_for_periodic_images_eV": 0.07}, {"charge": "−2", "net_spin_moment_mu_B": 0, "atoms": [{"atom": "H245", "bonds_angstrom": {"Si104": 1.484}, "iao_charge": -0.06}, {"atom": "H246", "bonds_angstrom": {"Si105": 1.494}, "iao_charge": -0.06}, {"atom": "Si85", "bonds_angstrom": {"Si73": 2.382, "Si76": 2.385, "Si93": 2.44}, "bond_angles_degrees": [97.6, 102.2, 105.7], "iao_charge": -0.25, "iao_charge_in_the_clean_stack": 0.01}, {"atom": "Si104", "bonds_angstrom": {"H245": 1.484, "Si94": 2.325, "Si113": 2.362, "Si112": 2.382}, "bond_angles_degrees": [96.0, 108.0, 109.2, 109.5, 112.5, 121.0], "iao_charge": 0.03, "iao_charge_in_the_clean_stack": -0.08}, {"atom": "Si87", "bonds_angstrom": {"Si78": 2.371, "Si77": 2.393, "Si99": 2.415}, "bond_angles_degrees": [98.3, 99.6, 102.5], "iao_charge": -0.26, "iao_charge_in_the_clean_stack": 0.01}, {"atom": "Si105", "bonds_angstrom": {"H246": 1.494, "Si109": 2.37, "Si95": 2.37, "Si114": 2.409}, "bond_angles_degrees": [97.9, 102.9, 106.3, 106.5, 115.2, 125.4], "iao_charge": -0.04, "iao_charge_in_the_clean_stack": -0.13}], "distances_across_the_defect_angstrom": {"Si85–Si87": 3.33, "Si85–Si104": 3.87, "Si104–Si87": 3.89, "Si85–Si105": 3.94, "Si87–Si105": 3.97, "Si104–Si105": 4.44}, "new_bonds_angstrom": {"Si104–H245": 1.48, "Si105–H246": 1.49}, "largest_move_of_a_host_atom_angstrom": {"within 5 Å": 0.29, "beyond": 0.05}, "localised_orbitals": [{"eV": 0.36, "spin": "both", "filling": 1.0, "share_on_the_near_atoms": 0.38, "largest_shares": {"Si87": 0.1, "Si85": 0.09, "Si78": 0.03, "Si77": 0.03}}, {"eV": 1.29, "spin": "both", "filling": 1.0, "share_on_the_near_atoms": 0.65, "largest_shares": {"Si85": 0.2, "Si87": 0.18, "Si99": 0.07, "Si93": 0.07}}], "included_correction_for_periodic_images_eV": 0.27}], "hydrogen's_vibrations_in_r²SCAN": {"charge": "+1", "stretches_with_only_that_bond's_atoms_moving_per_cm": [{"bond": "Si105–H246", "length_angstrom": 1.491, "with_H": {"harmonic": 2151, "anharmonic_fundamental": 2072}, "with_D": {"harmonic": 1548, "anharmonic_fundamental": 1507}}], "harmonic_modes_of_its_H_with_all_other_atoms_held_per_cm": [567, 587, 593, 624, 2080, 2116], "their_zero_point_energy_eV": {"H": 0.407, "D": 0.288}}, "higher_forms_with_the_passivant": {"charge +2": {"r²SCAN": [{"eV_higher": 1.21, "net_spin_moment_mu_B": 0}, {"net_spin_moment_mu_B": 0, "new_bonds_angstrom": {"Si85–H245": 1.51}}, {"eV_higher": 1.48, "net_spin_moment_mu_B": 0}, {"eV_higher": 1.54, "net_spin_moment_mu_B": 0}, {"eV_higher": 2.15, "net_spin_moment_mu_B": 0, "new_bonds_angstrom": {"Si85–Si104": 2.61, "Si105–H246": 1.49}, "broken_bonds_angstrom": {"Si104–Si113": 3.79}}]}, "charge +1": {"r²SCAN": [{"eV_higher": 0.05, "net_spin_moment_mu_B": 1, "new_bonds_angstrom": {"Si87–H245": 1.49, "Si105–H246": 1.49, "Si109–N166": 1.79, "N152–Si209": 2.06, "N167–Si185": 1.85}, "broken_bonds_angstrom": {"Si100–Si109": 3.85, "N166–Si185": 3.44}}, {"eV_higher": 0.98, "net_spin_moment_mu_B": 1, "new_bonds_angstrom": {"Si104–H245": 1.49, "Si105–H246": 1.49}}, {"eV_higher": 1.1, "net_spin_moment_mu_B": 1}, {"eV_higher": 1.22, "net_spin_moment_mu_B": 1}, {"eV_higher": 2.17, "net_spin_moment_mu_B": 1, "new_bonds_angstrom": {"Si85–Si104": 2.59, "Si105–H246": 1.49}, "broken_bonds_angstrom": {"Si104–Si113": 3.77}}]}, "charge 0": {"HSE06": [{"eV_higher": 0.4, "net_spin_moment_mu_B": 0, "new_bonds_angstrom": {"Si104–H245": 1.48, "Si105–H246": 1.49}}], "r²SCAN": [{"eV_higher": 0.16, "net_spin_moment_mu_B": 0, "new_bonds_angstrom": {"Si87–H245": 1.49, "Si105–H246": 1.48, "Si109–N166": 1.81, "N152–Si209": 2.07, "N167–Si185": 1.85}, "broken_bonds_angstrom": {"Si100–Si109": 3.46, "N166–Si185": 3.45}}, {"eV_higher": 0.35, "net_spin_moment_mu_B": 0, "new_bonds_angstrom": {"Si104–H245": 1.48, "Si105–H246": 1.49}}, {"eV_higher": 0.62, "net_spin_moment_mu_B": 0, "new_bonds_angstrom": {"Si85–H245": 1.49, "Si105–H246": 1.49}}, {"eV_higher": 0.66, "net_spin_moment_mu_B": 0, "new_bonds_angstrom": {"Si87–H246": 1.49, "Si104–H245": 1.48}}, {"eV_higher": 0.93, "net_spin_moment_mu_B": 0, "new_bonds_angstrom": {"Si85–H245": 1.49, "Si104–H246": 1.49}}, {"eV_higher": 1.91, "net_spin_moment_mu_B": 0, "new_bonds_angstrom": {"Si85–Si104": 2.58, "Si104–H245": 1.49, "Si105–H246": 1.49}, "broken_bonds_angstrom": {"Si104–Si113": 3.71}}]}, "charge −1": {"HSE06": [{"eV_higher": 0.06, "net_spin_moment_mu_B": 1, "new_bonds_angstrom": {"Si87–H245": 1.49, "Si105–H246": 1.49, "Si109–N166": 1.82, "N152–Si209": 2.07, "N167–Si185": 1.85}, "broken_bonds_angstrom": {"Si100–Si109": 3.42, "N166–Si185": 3.44}}, {"eV_higher": 0.16, "net_spin_moment_mu_B": 1, "new_bonds_angstrom": {"Si87–H245": 1.49, "Si105–H246": 1.49, "Si109–N166": 1.8, "N152–Si209": 2.06, "N167–Si185": 1.85}, "broken_bonds_angstrom": {"Si100–Si109": 3.89, "N166–Si185": 3.43}}], "r²SCAN": [{"eV_higher": 0.09, "net_spin_moment_mu_B": 1, "new_bonds_angstrom": {"Si87–H245": 1.49, "Si105–H246": 1.48, "Si109–N166": 1.82, "N152–Si209": 2.09, "N167–Si185": 1.86}, "broken_bonds_angstrom": {"Si100–Si109": 3.44, "N166–Si185": 3.43}}, {"eV_higher": 0.14, "net_spin_moment_mu_B": 1, "new_bonds_angstrom": {"Si87–H246": 1.49, "Si104–H245": 1.49}}, {"eV_higher": 0.18, "net_spin_moment_mu_B": 1, "new_bonds_angstrom": {"Si87–H245": 1.49, "Si105–H246": 1.49, "Si109–N166": 1.8, "N152–Si209": 2.08, "N167–Si185": 1.85}, "broken_bonds_angstrom": {"Si100–Si109": 3.87, "N166–Si185": 3.42}}, {"eV_higher": 1.33, "net_spin_moment_mu_B": 1, "new_bonds_angstrom": {"Si85–Si104": 2.62, "Si104–H245": 1.49, "Si105–H246": 1.49}, "broken_bonds_angstrom": {"Si104–Si113": 3.37}}]}, "charge −2": {"r²SCAN": [{"eV_higher": 0.04, "net_spin_moment_mu_B": 0, "new_bonds_angstrom": {"Si87–H246": 1.49, "Si104–H245": 1.49}}]}}, "charges_tried_and_not_held_with_the_passivant": {"r²SCAN": {"+4": "a hole lay in the stack's own filled states, wholly or in part", "+3": "a hole lay in the stack's own filled states, wholly or in part"}}, "run_times": ["r²SCAN relaxation in our DFT code, 92 runs (243 to 245 atoms): 43 to 1,030 s each on 16 vCPUs (AMD EPYC, Intel Xeon, Intel Xeon 6975P-C, Intel Xeon Platinum 8259CL).", "search of the defect's forms with the learned potential PET-MAD, 6 runs (243 to 245 atoms): 297 to 554 s each on 16 vCPUs (AMD EPYC, Intel Xeon).", "r²SCAN single point with a search for lower states in our DFT code, 9 runs (243 to 244 atoms): 87 to 760 s each on 16 vCPUs (AMD EPYC, Intel Xeon).", "r²SCAN rough single points on the proposed forms in our DFT code, 11 runs (243 to 245 atoms): 85 to 182 s each on 16 vCPUs (AMD EPYC, AMD EPYC 9755, Intel Xeon, Intel Xeon 6975P-C).", "relaxations with a learned potential, and not DFT, 28 runs (243 to 245 atoms): 3 to 13 s each on one shared H100.", "HSE06 relaxation in our DFT code, 8 runs (243 to 244 atoms): 251 to 4,258 s each on 16 vCPUs (AMD EPYC, Intel Xeon).", "HSE06 single point with a search for lower states in our DFT code (244 atoms): 364 s on 32 vCPUs (AMD EPYC).", "HSE06 relaxation in our DFT code, 15 runs (243 to 245 atoms): 15 to 33 s each on one H100.", "HSE06 single point with a search for lower states in our DFT code, 14 runs (243 to 245 atoms): 31 to 112 s each on one H100.", "r²SCAN relaxation in our DFT code, 60 runs (244 to 245 atoms): 11 to 26 s each on one H100.", "r²SCAN single point with a search for lower states in our DFT code, 12 runs (245 atoms): 11 to 34 s each on one H100.", "HISS single point with a search for lower states in our DFT code, 11 runs (243 to 245 atoms): 46 to 126 s each on one H100.", "HISS single point with a search for lower states in our DFT code (244 atoms): 365 s on 32 vCPUs (AMD EPYC).", "TASK single point with a search for lower states in our DFT code, 7 runs (243 to 244 atoms): 93 to 797 s each on 16 vCPUs (AMD EPYC, Intel Xeon).", "TASK single point with a search for lower states in our DFT code, 5 runs (245 atoms): 11 to 22 s each on one H100.", "r²SCAN displacements of hydrogen in our DFT code (245 atoms): 1,126 s on 16 vCPUs (Intel Xeon 6975P-C)."]}